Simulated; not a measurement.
{"formula": "YTi6Sn4", "space_group": "R-3m", "property": "phonon-limited electrical resistivity", "method": {"name": "An attempt at harmonic phonons and their coupling to the electrons by linear response in r²SCAN, without spin–orbit coupling, and then at the Boltzmann equation, whose result our own script scales to the converged plasma energy", "program": "dft", "known_error": "In our tests it gave 0.35 to 1.6 times the measured resistivities of 37 compounds, and typically 0.85 times."}, "notes": ["Spin fluctuations are left out, and if they are strong here they would add to the resistivity.", "The remaining notes are on the crystal's structure and ground state.", "r²SCAN can give a metal moments that are too large, or that the real one lacks, and can choose the wrong order."], "caution": "Some of these results are doubtful; see the notes after them.", "structure": {"cell": {"a": 5.808, "c": 22.867}, "sites": [["Y", "3a", 0, 0, 0], ["Ti", "18h", 0.161, 0.839, 0.4379], ["Sn", "6c", 0, 0, 0.1288], ["Sn", "6c", 0, 0, 0.332]], "relaxed_in": "r²SCAN", "starting_structure": "a calculated one from the Open Quantum Materials Database"}, "values": {"resistivity_300K_microohm_cm": null}, "ground_state": {"method": "r²SCAN", "program": "dft", "energy_above_hull_meV_per_atom": 0, "magnetic_order": "ferromagnetic"}, "notes_on_the_results": {"notes": ["No value is given. The ground state has moments, which a run in PBEsol didn't keep, and this calculation is of the crystal without them.", "The run's numbers follow all the same. They may be far off.", "The DFT code relaxed the crystal again in r²SCAN, where its volume is 1.7% smaller. Linear response gave its harmonic phonons and their coupling to the electrons, on a mesh that stands for a supercell 12 Å wide. The electrons' smearing of 0.4 eV, with which the phonons were calculated, can hide a weak charge-density wave. For the sums over the Fermi surface, the phonons and their coupling were interpolated onto a much denser mesh.", "By the Boltzmann equation, phonons give a perfect crystal 102 μΩ cm at 300 K, as the inverse of its mean conductivity. It is 76.9 in the plane of a and b, and 298 along c.", "Carriers, in r²SCAN: a plasma energy of 2.80 eV, 1.01 states per eV per atom at the Fermi level, and a root mean square speed of 0.24 × 10⁶ m/s. The plasma energy is a root mean square over directions. It is 3.25 in the plane of a and b, and 1.57 along c.", "Scattering: λ = 0.67, and λ_tr = 0.68 with each collision counted by how much it turns the current. Half of λ_tr comes from phonons under 15.3 meV. The lifetime, by Drude's formula, is 6.10 fs.", "In μΩ cm, the resistivity is 1207 λ_tr over the square of the plasma energy in eV, times 0.96 for how fully 300 K excites the phonons, and times 1.02 for the rest: the current favours the states that scatter least, and the bands change within kT of the Fermi level. With only the temperature and the phonons' excitation changed, as in Ziman's formula, it rises by 0.360% per K at 300 K, and falls to 16.8 μΩ cm at 77 K, where that formula errs high. Half of the resistivity at 77 K comes from phonons under 11.3 meV.", "The mean free path, weighted by the current, is 1.68 nm. That is so short that a real crystal's resistivity would begin to saturate, below this value. A square wire 8 nm wide along a, the best of three directions at right angles, would have 88.1 μΩ cm, if its walls scatter every electron diffusely. Wires in other directions may differ: in our two tests on cubic metals, they gave up to 7% more in NiAl, and about twice as much in ReO₃.", "By Drude's formula, the resistivity is scaled from the plasma energy on the Fermi surface's mesh to the converged one. The mean free path isn't scaled, and its change with the mesh isn't given. With an eighth of the points on the mesh for the Fermi surface, the resistivity comes out 1% lower, and the wire's differs by 1%. The full mesh's density of states is within 3% of the converged one. The phonons' own mesh wasn't refined."]}, "run_times": {"this_property": ["r²SCAN single point, 2 runs (11 atoms): 10 s (49 k-points) and 33 s (500 k-points) on 4 vCPUs (Intel Xeon).", "r²SCAN relaxation (11 atoms, 196 k-points, 5 steps): 21 s on 16 vCPUs (Intel Xeon).", "r²SCAN DFPT electron–phonon coupling with its ground state, Boltzmann resistivity and Eliashberg equations (11 atoms, 6×6×6 k-mesh, 2×2×2 q-mesh, 14×14×14 fine k- and q-mesh): 26 min on 60 vCPUs (Intel Xeon).", "Together these used 26 vCPU-hours."]}}